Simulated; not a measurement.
{"formula": "ScAgInSn", "space_group": "Pmmm", "property": "surface energy and work function", "of": {"face": "(0 1 0)", "terminations": ["AgSn, with ScIn at 2.17 Å beneath it as cut", "ScIn, with AgSn at 2.17 Å beneath it as cut"]}, "method": {"name": "r²SCAN on a slab", "program": "dft", "known_error": "In our r²SCAN tests, work functions were 0.2 eV too low on average and up to 0.7 (37 faces of 16 crystals), and five elements' mean surface energies within 21% of measurement; compounds' are untested."}, "notes": ["The surface stress is rough: in our test on one face of a metal, it went from 0.8 to 1.9 N/m with the mesh and the thickness.", "The cut breaks 10.2 Ag–In (3.03 Å), 10.2 In–Sn (3.16 Å), 10.2 Sc–Ag (3.16 Å) and 10.2 Sc–Sn (3.03 Å) bonds per nm², for the two new faces together.", "The slab's two sides differ, so its energy and stress are their means, and any pair of numbers is in the order of the terminations.", "The slab is bare and stoichiometric. A learned potential (PET-OMat) chose its cut and starting positions, from which r²SCAN relaxed it, with its middle held. A reconstruction may have been missed, and no other thickness was tried.", "The values leave out spin–orbit coupling.", "The remaining notes are on the crystal's structure and ground state.", "r²SCAN puts grey tin, the reference for Sn, about 0.1 eV per atom too far below white tin, the metal (against the real difference in Mehl et al., arXiv:2010.07168). So a metal's formation energy can be about 0.1 eV too high for each Sn atom, as our fit to measured intermetallics also finds, with a wide scatter. That changes its energy above the hull only where elemental Sn is a competing phase."], "values": {"mean_surface_energy_J_per_m2": 0.97, "work_function_eV": [4.51, 3.79], "mean_tensile_surface_stress_averaged_over_directions_N_per_m": 1.7, "outer_atoms_move_out_from_slab_middle_A": [{"Ag": -0.11, "Sn": 0.09}, {"Sc": -0.09, "In": 0.14}]}, "structure": {"cell": {"a": 4.246, "b": 4.33, "c": 4.607}, "sites": [["Sc", "1a", 0, 0, 0], ["Ag", "1g", 0, 0.5, 0.5], ["In", "1d", 0.5, 0, 0.5], ["Sn", "1f", 0.5, 0.5, 0]], "relaxed_in": "r²SCAN", "starting_structure": "a calculated one from the Alexandria database", "slab": {"atoms": 16, "thickness_A": 17.3, "surface_cell": {"a": 4.25, "b": 4.61, "gamma": 90.0}}}, "ground_state": {"method": "r²SCAN", "program": "dft", "energy_above_hull_meV_per_atom": 17, "magnetic_order": "none"}, "notes_on_the_results": {"notes": ["Another cut of this face gives 1.07 J/m²."]}, "run_times": {"this_property": ["The learned potential PET-OMat, first guess at the structure, which DFT may not use (4 atoms): 9 s on 4 vCPUs (AMD EPYC).", "The learned potential PET-OMat, screening and relaxations of candidate slabs, 3 runs (at most 112 atoms): from 25 s (1 face) to 89 s (12 faces) on 16 vCPUs, summing to 2.5 min.", "r²SCAN relaxation in a fixed cell, 4 runs (cell with vacuum): from 11 s (12 atoms, 81 k-points, 4 steps) to 1.7 min (32 atoms, 40 k-points, 5 steps) on 16 vCPUs, summing to 2.7 min.", "r²SCAN single point, 5 runs: from 24 s (8 atoms, 1,260 k-points) to 46 s (32 atoms, 84 k-points, cell with vacuum) on 16 vCPUs, summing to 2.8 min.", "r²SCAN single point, 3 runs (4 atoms): from 14 s (2,535 k-points) to 35 s (2,106 k-points) on 4 vCPUs (AMD EPYC), summing to 63 s.", "Together these used 2.2 vCPU-hours.", "These runs were for 4 cuts of its faces together."]}}